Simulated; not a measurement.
{"material": "amorphous Ti₀.₇Ge₀.₃O₂ on InGaP₂", "family": "amorphous insulators on silicon, germanium and other cubic channels", "design": {"channel": "InGaP2", "host": "Ti", "guest": "Ge", "share": 0.3, "nitrogen": 0}, "what": "one periodic stack of amorphous Ti₀.₇Ge₀.₃O₂ and InGaP₂(001), with two interfaces", "formula": "Ga24In24Ti32Ge14O104P40", "method": "A stack is periodic, with two abrupt interfaces on InGaP₂(001), and has no native oxide, interlayer, hydrogen or fixed charge. Both of the channel's faces end in Ga and In. The insulator has just enough extra anions to take the electrons of the faces' cut bonds. The channel is an unstrained, ordered cell of eight atoms, and not a random alloy. The insulator was melted and quenched between the faces by the learned potential PET-MAD, with every mass set to 25 u, under restraints that keep the channel whole, its back bonds free of anions, the anions apart and the film unpolarised. Then r²SCAN relaxed it for up to about eight steps at one k-point, with the channel's inner planes held, and lined up the two sides by the potentials at their atoms. The insulator's edges are medians over 6 cells of the glass alone, which PET-MAD quenched and r²SCAN relaxed. They are from PBE0 with 1/ε∞ of exact exchange, in one snapshot of PET-MAD's zero-point and 300 K vibrations. The channel's edges are HSE06's at r²SCAN's lattice, with the valence edge raised as spin–orbit coupling raises r²SCAN's. The code is our DFT code, but for the channel's lattice and spin–orbit shift and the glass's ε∞, which are VASP's.", "check_against_measurements": {"summary": "This method failed its check, against internal photoemission from one group on 12 channels and photoemission from seven groups on silicon. Between channels, a change in the insulator's conduction edge over the channel's valence edge was 0.68 eV off (root mean square), where 0.5 was allowed and predicting no change gives 0.70. A change of insulator was 0.69 eV off for electrons, against 0.64, and 0.87 for holes, against 0.92. Without silica, both were about twice as far off as predicting no change. Against internal photoemission, the conduction edges of insulators other than silica lay 0.5 eV too low on silicon, on average, and 0.5 eV too high on germanium. Barriers for holes were 0.7 eV too high on average, and Al₂O₃'s and HfO₂'s on silicon 0.9 to 2.3 eV too high. Nine of the alloy channels weren't compared, SiGe among them. The channel's gap, which the barrier for electrons subtracts, is unchecked, as are the density, the permittivity and the bonds.", "properties": {}}, "caveats": ["The potential feels no long-range field, and it sets where the ions near the interface end up, and so the interface's dipole. Melting eight pairs again in r²SCAN moved their mean barriers by up to 0.7 eV, and the standard errors leave that out.", "A stack has a gap if r²SCAN gives it over 0.3 eV at its one k-point. The others are averaged in, and the mean is unsound if they are the majority.", "By our own rule, a cell is partly crystallised if its cations' strongest Bragg peak is over half a perfect crystal's. Glassy ones have 0.15 to 0.4 of it, and some lie between.", "The hybrid's gaps of these glasses can miss those of real films by about 2 eV either way. Silica's is 9.9 eV against a measured 8.9 (Afanas'ev and Stesmans, 2000)."], "this_stack": {"electron_barrier_ev": 0.818, "hole_barrier_ev": 2.993, "r2scan_gap_at_one_k_point_ev": 1.605}, "mean_of_all_stacks": {"electron_barrier_ev": 1.131, "hole_barrier_ev": 2.682, "percent_with_a_gap": 70.0}, "partly_crystallised": false, "strongest_bragg_peak_of_the_cations": 0.236, "mean_atom_of_the_channel_faces": {"bonds_to_insulator_anions": 2.188, "bonds_to_insulator_cations": 0.125, "bonds_along_the_face": 0.0, "share_with_under_four_bonds": 0.0}, "largest_force_left_ev_angstrom": 0.098, "quench_ps": 14.1, "structure_from_learned_potential": {"lattice_angstrom": [[11.355, 0.0, 0.0], [0.0, 11.355, 0.0], [0.0, 0.0, 34.224]], "sites_fractional": [["Ga", 0.9962, 0.9916, 0.412], ["In", 0.2563, 0.264, 0.4152], ["Ga", 0.025, 0.5339, 0.4172], ["In", 0.2662, 0.7549, 0.4119], ["Ga", 0.4953, 0.987, 0.4071], ["In", 0.7267, 0.2129, 0.4188], ["Ga", 0.4843, 0.4805, 0.4129], ["In", 0.7717, 0.7758, 0.413], ["P", 0.1098, 0.3787, 0.3761], ["P", 0.3811, 0.1275, 0.373], ["P", 0.1194, 0.8737, 0.3733], ["P", 0.3898, 0.6198, 0.3707], ["P", 0.6181, 0.3643, 0.3762], ["P", 0.8872, 0.1287, 0.3749], ["P", 0.6175, 0.8669, 0.3694], ["P", 0.8932, 0.6333, 0.3743], ["Ga", 0.0003, 0.254, 0.3327], ["In", 0.2499, 0.0021, 0.3313], ["Ga", 0.0027, 0.7521, 0.331], ["In", 0.247, 0.4977, 0.332], ["Ga", 0.5004, 0.2489, 0.3319], ["In", 0.7522, 0.0025, 0.3315], ["Ga", 0.5005, 0.7449, 0.3302], ["In", 0.7519, 0.5002, 0.3346], ["P", 0.1144, 0.125, 0.2903], ["P", 0.3856, 0.375, 0.2903], ["P", 0.1144, 0.625, 0.2903], ["P", 0.3856, 0.875, 0.2903], ["P", 0.6144, 0.125, 0.2903], ["P", 0.8856, 0.375, 0.2903], ["P", 0.6144, 0.625, 0.2903], ["P", 0.8856, 0.875, 0.2903], ["Ga", 0.0, 0.0, 0.2488], ["In", 0.25, 0.25, 0.2488], ["Ga", 0.0, 0.5, 0.2488], ["In", 0.25, 0.75, 0.2488], ["Ga", 0.5, 0.0, 0.2488], ["In", 0.75, 0.25, 0.2488], ["Ga", 0.5, 0.5, 0.2488], ["In", 0.75, 0.75, 0.2488], ["P", 0.1144, 0.375, 0.2074], ["P", 0.3856, 0.125, 0.2074], ["P", 0.1144, 0.875, 0.2074], ["P", 0.3856, 0.625, 0.2074], ["P", 0.6144, 0.375, 0.2074], ["P", 0.8856, 0.125, 0.2074], ["P", 0.6144, 0.875, 0.2074], ["P", 0.8856, 0.625, 0.2074], ["Ga", 0.0, 0.25, 0.1659], ["In", 0.25, 0.0, 0.1659], ["Ga", 0.0, 0.75, 0.1659], ["In", 0.25, 0.5, 0.1659], ["Ga", 0.5, 0.25, 0.1659], ["In", 0.75, 0.0, 0.1659], ["Ga", 0.5, 0.75, 0.1659], ["In", 0.75, 0.5, 0.1659], ["P", 0.1144, 0.125, 0.1244], ["P", 0.3856, 0.375, 0.1244], ["P", 0.1144, 0.625, 0.1244], ["P", 0.3856, 0.875, 0.1244], ["P", 0.6144, 0.125, 0.1244], ["P", 0.8856, 0.375, 0.1244], ["P", 0.6144, 0.625, 0.1244], ["P", 0.8856, 0.875, 0.1244], ["Ga", 0.0025, 0.0016, 0.083], ["In", 0.2464, 0.2524, 0.0806], ["Ga", 0.0071, 0.4985, 0.0826], ["In", 0.2589, 0.7388, 0.0811], ["Ga", 0.4959, 0.002, 0.0838], ["In", 0.7506, 0.2513, 0.0841], ["Ga", 0.5013, 0.502, 0.0814], ["In", 0.7507, 0.7487, 0.0825], ["P", 0.1279, 0.3922, 0.0389], ["P", 0.3837, 0.1211, 0.0396], ["P", 0.1248, 0.8786, 0.0429], ["P", 0.3866, 0.6118, 0.0369], ["P", 0.622, 0.3759, 0.0418], ["P", 0.8881, 0.1312, 0.0425], ["P", 0.6131, 0.881, 0.0447], ["P", 0.8879, 0.6196, 0.0422], ["Ga", 0.9969, 0.2699, 0.0055], ["In", 0.2764, 0.9723, 0.9965], ["Ga", 0.9887, 0.7669, 0.0083], ["In", 0.2824, 0.4641, 0.9814], ["Ga", 0.5041, 0.2513, 0.001], ["In", 0.7394, 0.016, 0.005], ["Ga", 0.5076, 0.7489, 0.004], ["In", 0.7655, 0.4856, 0.9991], ["Ti", 0.801, 0.192, 0.5286], ["Ti", 0.1158, 0.629, 0.575], ["Ti", 0.675, 0.7724, 0.5133], ["Ge", 0.7904, 0.6099, 0.7996], ["O", 0.8619, 0.1828, 0.6645], ["Ti", 0.3689, 0.4608, 0.5669], ["O", 0.0076, 0.5714, 0.6165], ["O", 0.0033, 0.5231, 0.5444], ["Ti", 0.3982, 0.3166, 0.4943], ["Ti", 0.5852, 0.084, 0.4898], ["Ti", 0.2137, 0.2508, 0.7814], ["O", 0.3891, 0.202, 0.8558], ["O", 0.8691, 0.3384, 0.5366], ["O", 0.8701, 0.1056, 0.859], ["O", 0.6263, 0.6725, 0.9763], ["O", 0.3137, 0.8809, 0.5185], ["O", 0.4531, 0.1624, 0.488], ["O", 0.4212, 0.3936, 0.621], ["Ge", 0.7843, 0.8804, 0.7757], ["O", 0.584, 0.579, 0.6347], ["O", 0.5256, 0.0374, 0.8168], ["O", 0.1561, 0.4525, 0.4875], ["O", 0.9199, 0.0908, 0.5202], ["O", 0.4204, 0.0727, 0.9311], ["O", 0.7117, 0.8844, 0.8215], ["O", 0.6212, 0.9354, 0.5836], ["Ti", 0.5437, 0.546, 0.5034], ["Ge", 0.5322, 0.633, 0.8488], ["O", 0.3488, 0.3164, 0.5473], ["Ti", 0.5983, 0.0573, 0.9287], ["Ge", 0.5244, 0.4559, 0.6562], ["Ge", 0.6303, 0.0869, 0.593], ["Ti", 0.9232, 0.4329, 0.5796], ["Ti", 0.0412, 0.6309, 0.8601], ["Ti", 0.3877, 0.2318, 0.6279], ["O", 0.1021, 0.7701, 0.886], ["O", 0.0138, 0.0893, 0.6077], ["Ti", 0.7182, 0.3171, 0.7779], ["O", 0.3214, 0.7295, 0.9091], ["O", 0.7637, 0.2768, 0.7293], ["O", 0.541, 0.3782, 0.4997], ["Ge", 0.1303, 0.2505, 0.9311], ["O", 0.1501, 0.6208, 0.4372], ["O", 0.423, 0.8578, 0.9728], ["Ge", 0.0312, 0.4599, 0.6521], ["Ti", 0.4878, 0.1874, 0.8132], ["O", 0.4298, 0.532, 0.8307], ["O", 0.2181, 0.3713, 0.9327], ["O", 0.0941, 0.1778, 0.9744], ["O", 0.4265, 0.4777, 0.6954], ["O", 0.0733, 0.9965, 0.8409], ["O", 0.9084, 0.4331, 0.6817], ["O", 0.4048, 0.2214, 0.6804], ["Ge", 0.231, 0.591, 0.4858], ["O", 0.4304, 0.3624, 0.9741], ["O", 0.5183, 0.5196, 0.5643], ["O", 0.9797, 0.9607, 0.9139], ["Ti", 0.9017, 0.4095, 0.9178], ["O", 0.7075, 0.74, 0.466], ["O", 0.5568, 0.5602, 0.4517], ["O", 0.5442, 0.9098, 0.8968], ["O", 0.7932, 0.7275, 0.7658], ["O", 0.1985, 0.626, 0.968], ["O", 0.7778, 0.4716, 0.5967], ["Ti", 0.7928, 0.318, 0.6808], ["Ti", 0.5696, 0.9044, 0.8429], ["O", 0.7953, 0.3518, 0.8825], ["O", 0.3618, 0.5158, 0.5103], ["O", 0.2384, 0.3206, 0.7337], ["O", 0.2446, 0.1897, 0.6138], ["O", 0.6759, 0.6117, 0.8332], ["O", 0.3807, 0.3797, 0.4392], ["O", 0.7646, 0.5202, 0.9387], ["Ge", 0.8741, 0.0825, 0.6265], ["O", 0.157, 0.0385, 0.5434], ["O", 0.8649, 0.8691, 0.9928], ["O", 0.1853, 0.1288, 0.9018], ["O", 0.6862, 0.6032, 0.5275], ["O", 0.237, 0.2144, 0.4729], ["O", 0.1753, 0.5874, 0.8358], ["Ti", 0.099, 0.1631, 0.4934], ["O", 0.6088, 0.073, 0.4334], ["O", 0.7349, 0.1907, 0.4791], ["O", 0.1604, 0.4856, 0.6785], ["O", 0.7827, 0.7544, 0.913], ["O", 0.6573, 0.0538, 0.6484], ["O", 0.4877, 0.7725, 0.8319], ["Ti", 0.9193, 0.9428, 0.4934], ["O", 0.5495, 0.2429, 0.7588], ["O", 0.3053, 0.9563, 0.8752], ["O", 0.1714, 0.6769, 0.5241], ["O", 0.0132, 0.7578, 0.9545], ["Ge", 0.3355, 0.1038, 0.8898], ["O", 0.348, 0.1536, 0.776], ["O", 0.509, 0.7212, 0.5127], ["O", 0.4962, 0.1545, 0.6008], ["O", 0.8989, 0.3674, 0.9735], ["Ti", 0.7054, 0.856, 0.6202], ["O", 0.6429, 0.1413, 0.8888], ["O", 0.0341, 0.8532, 0.5108], ["O", 0.78, 0.1494, 0.5902], ["O", 0.2423, 0.5417, 0.5865], ["O", 0.6077, 0.142, 0.9762], ["Ti", 0.958, 0.0887, 0.8147], ["O", 0.5541, 0.9245, 0.4959], ["O", 0.9913, 0.5336, 0.897], ["Ti", 0.7572, 0.2197, 0.8576], ["Ti", 0.1159, 0.9517, 0.8875], ["Ge", 0.2876, 0.5173, 0.8111], ["Ge", 0.681, 0.648, 0.9292], ["O", 0.4902, 0.0246, 0.7157], ["Ti", 0.2774, 0.4651, 0.715], ["Ti", 0.1689, 0.866, 0.5396], ["O", 0.0009, 0.2902, 0.9069], ["O", 0.7214, 0.7269, 0.5893], ["Ti", 0.8711, 0.8667, 0.9388], ["O", 0.3309, 0.7021, 0.4659], ["O", 0.0556, 0.0366, 0.4596], ["Ti", 0.6252, 0.967, 0.6923], ["O", 0.5549, 0.6307, 0.8995], ["O", 0.621, 0.2778, 0.8254], ["O", 0.827, 0.2313, 0.8035], ["O", 0.2804, 0.5496, 0.7605], ["O", 0.2544, 0.3668, 0.814], ["O", 0.8467, 0.9311, 0.6293], ["Ti", 0.0035, 0.4116, 0.4968], ["O", 0.6232, 0.8303, 0.6661], ["O", 0.7666, 0.4718, 0.7781], ["Ti", 0.126, 0.1567, 0.5789], ["O", 0.2134, 0.8961, 0.9421], ["O", 0.9068, 0.9708, 0.7831], ["O", 0.7915, 0.8882, 0.5183], ["O", 0.0743, 0.1858, 0.7916], ["O", 0.8797, 0.9061, 0.4388], ["O", 0.3994, 0.8892, 0.4373], ["O", 0.9241, 0.6303, 0.8243], ["O", 0.9335, 0.494, 0.4591], ["O", 0.0019, 0.2687, 0.4704], ["Ti", 0.4404, 0.1671, 0.7289], ["Ge", 0.4215, 0.8274, 0.487], ["Ti", 0.6626, 0.5771, 0.5863], ["O", 0.6427, 0.1304, 0.54], ["Ti", 0.3843, 0.8648, 0.9184], ["O", 0.7188, 0.944, 0.7349], ["O", 0.7373, 0.9772, 0.9432], ["O", 0.6411, 0.3581, 0.6646], ["Ge", 0.1665, 0.7374, 0.936], ["O", 0.0925, 0.2601, 0.5404], ["O", 0.1382, 0.7868, 0.5854], ["O", 0.014, 0.3479, 0.6152]]}, "structure_after_r2scan": {"lattice_angstrom": [[11.355, 0.0, 0.0], [0.0, 11.355, 0.0], [0.0, 0.0, 34.224]], "sites_fractional": [["Ga", 0.9911, 0.9905, 0.4121], ["In", 0.2565, 0.2637, 0.4177], ["Ga", 0.0188, 0.5277, 0.4175], ["In", 0.2584, 0.7502, 0.4109], ["Ga", 0.4912, 0.9861, 0.4076], ["In", 0.7235, 0.2103, 0.4195], ["Ga", 0.483, 0.4818, 0.4154], ["In", 0.7655, 0.7741, 0.4127], ["P", 0.1088, 0.3755, 0.377], ["P", 0.3791, 0.129, 0.3738], ["P", 0.1149, 0.873, 0.3733], ["P", 0.3894, 0.6189, 0.3715], ["P", 0.615, 0.3636, 0.3775], ["P", 0.8845, 0.1298, 0.3752], ["P", 0.6132, 0.8669, 0.3692], ["P", 0.8895, 0.6317, 0.3748], ["Ga", 0.0001, 0.2529, 0.3326], ["In", 0.2491, 0.0014, 0.3317], ["Ga", 0.0001, 0.7501, 0.3309], ["In", 0.2459, 0.4957, 0.3326], ["Ga", 0.4993, 0.2488, 0.3321], ["In", 0.7509, 0.0015, 0.3317], ["Ga", 0.4984, 0.7439, 0.3298], ["In", 0.7493, 0.4977, 0.3348], ["P", 0.1144, 0.125, 0.2903], ["P", 0.3856, 0.375, 0.2903], ["P", 0.1144, 0.625, 0.2903], ["P", 0.3856, 0.875, 0.2903], ["P", 0.6144, 0.125, 0.2903], ["P", 0.8856, 0.375, 0.2903], ["P", 0.6144, 0.625, 0.2903], ["P", 0.8856, 0.875, 0.2903], ["Ga", 0.0, 0.0, 0.2488], ["In", 0.25, 0.25, 0.2488], ["Ga", 0.0, 0.5, 0.2488], ["In", 0.25, 0.75, 0.2488], ["Ga", 0.5, 0.0, 0.2488], ["In", 0.75, 0.25, 0.2488], ["Ga", 0.5, 0.5, 0.2488], ["In", 0.75, 0.75, 0.2488], ["P", 0.1144, 0.375, 0.2074], ["P", 0.3856, 0.125, 0.2074], ["P", 0.1144, 0.875, 0.2074], ["P", 0.3856, 0.625, 0.2074], ["P", 0.6144, 0.375, 0.2074], ["P", 0.8856, 0.125, 0.2074], ["P", 0.6144, 0.875, 0.2074], ["P", 0.8856, 0.625, 0.2074], ["Ga", 0.0, 0.25, 0.1659], ["In", 0.25, 0.0, 0.1659], ["Ga", 0.0, 0.75, 0.1659], ["In", 0.25, 0.5, 0.1659], ["Ga", 0.5, 0.25, 0.1659], ["In", 0.75, 0.0, 0.1659], ["Ga", 0.5, 0.75, 0.1659], ["In", 0.75, 0.5, 0.1659], ["P", 0.1144, 0.125, 0.1244], ["P", 0.3856, 0.375, 0.1244], ["P", 0.1144, 0.625, 0.1244], ["P", 0.3856, 0.875, 0.1244], ["P", 0.6144, 0.125, 0.1244], ["P", 0.8856, 0.375, 0.1244], ["P", 0.6144, 0.625, 0.1244], ["P", 0.8856, 0.875, 0.1244], ["Ga", 0.0012, 0.002, 0.083], ["In", 0.2454, 0.2532, 0.0808], ["Ga", 0.0047, 0.4994, 0.0829], ["In", 0.2565, 0.7407, 0.0808], ["Ga", 0.4943, 0.0025, 0.0839], ["In", 0.7496, 0.2522, 0.0839], ["Ga", 0.4995, 0.5028, 0.0813], ["In", 0.7483, 0.7505, 0.0826], ["P", 0.1236, 0.3913, 0.0391], ["P", 0.3804, 0.1205, 0.04], ["P", 0.1201, 0.8791, 0.0421], ["P", 0.382, 0.6105, 0.0366], ["P", 0.6183, 0.3751, 0.0414], ["P", 0.8855, 0.1301, 0.0419], ["P", 0.6085, 0.8802, 0.0442], ["P", 0.8836, 0.6189, 0.0422], ["Ga", 0.9945, 0.2681, 0.0051], ["In", 0.2683, 0.9777, 0.996], ["Ga", 0.9817, 0.767, 0.0081], ["In", 0.2726, 0.4647, 0.982], ["Ga", 0.4971, 0.2517, 0.0014], ["In", 0.7336, 0.0169, 0.0049], ["Ga", 0.5005, 0.7495, 0.0037], ["In", 0.7607, 0.486, 0.9989], ["Ti", 0.7932, 0.1869, 0.53], ["Ti", 0.1032, 0.6252, 0.5758], ["Ti", 0.6549, 0.7924, 0.511], ["Ge", 0.7818, 0.6231, 0.8001], ["O", 0.8453, 0.1867, 0.6696], ["Ti", 0.3623, 0.4699, 0.5678], ["O", 0.9996, 0.5694, 0.6185], ["O", 0.9958, 0.5176, 0.5456], ["Ti", 0.3999, 0.326, 0.4972], ["Ti", 0.5795, 0.0854, 0.4903], ["Ti", 0.2011, 0.2375, 0.7833], ["O", 0.3899, 0.1966, 0.8539], ["O", 0.8615, 0.3338, 0.5377], ["O", 0.8447, 0.0888, 0.8587], ["O", 0.6159, 0.6709, 0.975], ["O", 0.2938, 0.8821, 0.5172], ["O", 0.4535, 0.1726, 0.4886], ["O", 0.4127, 0.3971, 0.6206], ["Ge", 0.7606, 0.8867, 0.7767], ["O", 0.5741, 0.5792, 0.6384], ["O", 0.5182, 0.0287, 0.8134], ["O", 0.1524, 0.4478, 0.4888], ["O", 0.9133, 0.0894, 0.5213], ["O", 0.409, 0.0723, 0.9311], ["O", 0.6987, 0.8747, 0.8244], ["O", 0.6214, 0.9257, 0.5872], ["Ti", 0.5373, 0.5605, 0.507], ["Ge", 0.5173, 0.6275, 0.8467], ["O", 0.346, 0.3219, 0.5501], ["Ti", 0.5862, 0.0551, 0.9294], ["Ge", 0.5112, 0.4541, 0.6571], ["Ge", 0.6228, 0.0791, 0.5946], ["Ti", 0.9096, 0.4293, 0.5799], ["Ti", 0.0261, 0.6336, 0.8613], ["Ti", 0.3776, 0.2329, 0.623], ["O", 0.0947, 0.7692, 0.8865], ["O", 0.0033, 0.0901, 0.613], ["Ti", 0.7437, 0.3328, 0.7842], ["O", 0.3123, 0.7273, 0.9098], ["O", 0.7455, 0.2831, 0.7354], ["O", 0.5386, 0.3882, 0.5055], ["Ge", 0.1245, 0.2525, 0.9298], ["O", 0.1429, 0.616, 0.4373], ["O", 0.4138, 0.8596, 0.9731], ["Ge", 0.0132, 0.4562, 0.6537], ["Ti", 0.4774, 0.1773, 0.8081], ["O", 0.4068, 0.5298, 0.8321], ["O", 0.2031, 0.3796, 0.9323], ["O", 0.0939, 0.1787, 0.9736], ["O", 0.4126, 0.474, 0.6963], ["O", 0.0592, 0.9937, 0.8418], ["O", 0.8886, 0.4365, 0.6834], ["O", 0.3897, 0.2247, 0.6752], ["Ge", 0.2216, 0.5894, 0.4857], ["O", 0.4156, 0.3571, 0.9747], ["O", 0.5096, 0.535, 0.5667], ["O", 0.9732, 0.9625, 0.9152], ["Ti", 0.8917, 0.4024, 0.918], ["O", 0.685, 0.7503, 0.4644], ["O", 0.5525, 0.5604, 0.4552], ["O", 0.5331, 0.9059, 0.8977], ["O", 0.7784, 0.7363, 0.765], ["O", 0.191, 0.6295, 0.9697], ["O", 0.7649, 0.4737, 0.5962], ["Ti", 0.7754, 0.3208, 0.6852], ["Ti", 0.5546, 0.9011, 0.8436], ["O", 0.778, 0.3394, 0.8858], ["O", 0.355, 0.5206, 0.5116], ["O", 0.2469, 0.295, 0.7338], ["O", 0.2362, 0.1786, 0.6109], ["O", 0.6481, 0.5907, 0.8233], ["O", 0.3786, 0.3822, 0.4422], ["O", 0.7569, 0.518, 0.9384], ["Ge", 0.8638, 0.0859, 0.6318], ["O", 0.1357, 0.029, 0.5431], ["O", 0.856, 0.8681, 0.9925], ["O", 0.1803, 0.1319, 0.9001], ["O", 0.6749, 0.6334, 0.5331], ["O", 0.231, 0.2068, 0.4743], ["O", 0.152, 0.583, 0.8334], ["Ti", 0.0943, 0.1572, 0.4945], ["O", 0.6054, 0.0702, 0.4346], ["O", 0.728, 0.1907, 0.4805], ["O", 0.1428, 0.4652, 0.6812], ["O", 0.7747, 0.7526, 0.9131], ["O", 0.6358, 0.0513, 0.6513], ["O", 0.4734, 0.7694, 0.8324], ["Ti", 0.9088, 0.9439, 0.4921], ["O", 0.5032, 0.232, 0.7549], ["O", 0.2976, 0.9545, 0.8748], ["O", 0.1591, 0.6737, 0.5242], ["O", 0.0044, 0.7574, 0.9545], ["Ge", 0.3299, 0.1028, 0.8881], ["O", 0.323, 0.1327, 0.78], ["O", 0.4914, 0.7274, 0.513], ["O", 0.4897, 0.151, 0.599], ["O", 0.8947, 0.366, 0.9731], ["Ti", 0.6972, 0.8586, 0.6293], ["O", 0.6224, 0.1373, 0.8877], ["O", 0.0102, 0.8424, 0.5113], ["O", 0.7705, 0.1445, 0.594], ["O", 0.2327, 0.5444, 0.5881], ["O", 0.5995, 0.1415, 0.9758], ["Ti", 0.9439, 0.0843, 0.8161], ["O", 0.5349, 0.9287, 0.4972], ["O", 0.9775, 0.5293, 0.896], ["Ti", 0.7421, 0.2112, 0.8585], ["Ti", 0.1066, 0.9502, 0.8882], ["Ge", 0.267, 0.5081, 0.8115], ["Ge", 0.6729, 0.6451, 0.9284], ["O", 0.4452, 0.0219, 0.7131], ["Ti", 0.2662, 0.4478, 0.7151], ["Ti", 0.1492, 0.8566, 0.5383], ["O", 0.9918, 0.2846, 0.9057], ["O", 0.7313, 0.7228, 0.6051], ["Ti", 0.8614, 0.8664, 0.9388], ["O", 0.3193, 0.7019, 0.4658], ["O", 0.0458, 0.0309, 0.461], ["Ti", 0.5906, 0.9738, 0.6959], ["O", 0.5521, 0.6242, 0.8966], ["O", 0.6241, 0.2662, 0.8187], ["O", 0.8462, 0.2435, 0.8097], ["O", 0.2617, 0.531, 0.7604], ["O", 0.2374, 0.3574, 0.8156], ["O", 0.8356, 0.9367, 0.6398], ["Ti", 0.9994, 0.4059, 0.4975], ["O", 0.6031, 0.833, 0.6729], ["O", 0.8029, 0.4828, 0.7807], ["Ti", 0.1119, 0.1455, 0.5793], ["O", 0.204, 0.8968, 0.9419], ["O", 0.8853, 0.9752, 0.7831], ["O", 0.7711, 0.9056, 0.5153], ["O", 0.0611, 0.175, 0.7899], ["O", 0.8721, 0.9053, 0.4381], ["O", 0.3903, 0.889, 0.4365], ["O", 0.8995, 0.6607, 0.8307], ["O", 0.9291, 0.4881, 0.4601], ["O", 0.9976, 0.2644, 0.4712], ["Ti", 0.392, 0.1669, 0.726], ["Ge", 0.4032, 0.8303, 0.4862], ["Ti", 0.6563, 0.5889, 0.5906], ["O", 0.6396, 0.1205, 0.5412], ["Ti", 0.3744, 0.863, 0.9188], ["O", 0.6807, 0.958, 0.7408], ["O", 0.7275, 0.9763, 0.9429], ["O", 0.6275, 0.3566, 0.6671], ["Ge", 0.1577, 0.7377, 0.9367], ["O", 0.086, 0.2538, 0.542], ["O", 0.1217, 0.7839, 0.585], ["O", 0.9929, 0.3446, 0.6173]]}, "definitions": "The barrier for holes is the channel's valence edge less the insulator's, and that for electrons is the insulator's conduction edge less the channel's. By our own rule, the glass's valence edge passes over one filled level for every 20 anions, which in oxides usually puts it 0.2 to 0.7 eV under the highest, and with nitrogen can put it further. Its conduction edge passes over up to as many empty levels that are spread over fewer than ten atoms.", "run_times": ["r²SCAN and HSE06 on the channel's crystal in our DFT code (8 atoms): 85 s on 16 vCPUs (Intel Xeon).", "melt, quench and vibrations of the glass with PET-MAD, 6 runs (108 atoms): 2,069 to 2,757 s each on 4 vCPUs (AMD EPYC).", "r²SCAN relaxation of the glass in our DFT code, 6 runs (108 atoms): 284 to 808 s each on 16 vCPUs (AMD EPYC, Intel Xeon).", "levels of the glass in our DFT code, once with HSE06 and twice with dielectric-dependent PBE0, 6 runs (108 atoms): 368 to 1,168 s each on 16 vCPUs (AMD EPYC, Intel Xeon).", "melt and quench of the insulator on the channel with PET-MAD, 10 runs (238 atoms): 1,126 to 1,318 s each on 16 vCPUs (AMD EPYC).", "r²SCAN relaxation of the stack in our DFT code, 10 runs (238 atoms): 188 to 605 s each on 16 vCPUs (AMD EPYC, Intel Xeon)."]}